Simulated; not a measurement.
{"formula": "KBa4B3N6", "space_group": "Im-3m", "property": "effective masses", "method": {"name": "r²SCAN without spin–orbit coupling or phonons, as the bare bands' conductivity masses, averaged over each edge's carriers at 300 K", "program": "The DFT code and BoltzTraP2 26.3.1", "known_error": "In our tests against HSE06 with spin–orbit coupling, r²SCAN's mean masses were 8% off for the electrons of 12 semiconductors and 13% off for the holes of nine, which were mostly too light."}, "notes": ["The distance to the next band is the least at one k-point, among the states within 0.1 eV of the edge.", "The remaining notes are on the crystal's structure and ground state.", "The gap in r²SCAN is typically 20 to 30% too narrow, by our tests."], "structure": {"cell": {"a": 8.049}, "sites": [["K", "2a", 0, 0, 0], ["Ba", "8c", 0.25, 0.25, 0.25], ["B", "6b", 0, 0.5, 0.5], ["N", "12e", 0.333, 0, 0]], "relaxed_in": "r²SCAN", "starting_structure": "a calculated one, made by putting other elements into a structure from the Materials Project or the Crystallography Open Database and relaxing it with the learned potential PET-OMat"}, "values": {"electron_mass_mₑ": 0.43, "electron_density_of_states_mass_mₑ": 0.42, "effective_density_of_conduction_states_at_300_K_per_cm3": 6.9e+18, "conduction_bottom_at": "Γ", "distance_to_the_next_conduction_band_eV": 0.07, "hole_mass_mₑ": 1.2, "hole_density_of_states_mass_mₑ": 3.3, "effective_density_of_valence_states_at_300_K_per_cm3": 1.5e+20, "valence_top_at": "H", "distance_to_the_next_valence_band_eV": 0.0}, "ground_state": {"method": "r²SCAN", "program": "dft", "energy_above_hull_meV_per_atom": 0, "magnetic_order": "none"}, "notes_on_the_results": {"notes": ["Three bands meet at the valence top, to within 5 meV."]}, "run_times": {"this_property": ["r²SCAN single point with band energies (14 atoms, 32 k-points, bands at 16 k-points): 8 s on 4 vCPUs (Intel Xeon).", "r²SCAN single point with band energies, 5 runs (14 atoms, 32 k-points): from 8 s (bands at 70 k-points) to 22 s (bands at 212 k-points) on 16 vCPUs (Intel Xeon), summing to 66 s.", "BoltzTraP2, band interpolation and Boltzmann transport (14 atoms, 9 bands, 354 irreducible k-points): 10 s on 4 vCPUs (AMD EPYC).", "Together these used 19 vCPU-minutes."]}}